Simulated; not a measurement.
{"formula": "RbSb(PO4)2", "space_group": "P-3", "property": "relaxed structure and formation energy", "method": {"name": "r²SCAN", "program": "dft", "known_error": "On oxides and halides in our tests, it missed measured formation enthalpies by 0.07 eV per atom and volumes by 1% on average. Its competing phases and elements may have used any of our builds. Put on one zero, their energies agreed within 0.13 meV per atom in nine of ten, but about one magnetic run in fifty ended in another state."}, "notes": ["A learned potential took the relaxation's first steps, and DFT finished it. No distortion of lower symmetry was looked for, except any that an order of spins or orbitals brings, so the crystal may be unstable against one.", "The values with spin–orbit coupling rest on a further run, with no atom moved. All the others leave it out.", "The hull is built from a list of measured and predicted phases of these elements, in the same method. Most of those were relaxed by a learned potential and then loosely by DFT, which in a few left the potential's cell as it was.", "A label such as O1 counts that element's sites, in the structure's order.", "The formation energy is relative to bcc Rb, rhombohedral Sb, black P (measured enthalpies usually start from red P or else from white P, which lies higher) and O₂ molecules.", "Our list of phases has no other structure of this formula, so none was compared.", "The gap in r²SCAN is typically 20 to 30% too narrow, by our tests."], "values": {"formation_energy_eV_per_atom": -2.181, "energy_above_hull_meV_per_atom": 0, "cohesive_energy_eV_per_atom": 4.91, "band_gap_eV": 4.09, "gap_is_direct": false, "least_direct_gap_eV": 4.24, "density_g_per_cm3": 3.72, "volume_Å3_per_atom": 14.79, "magnetic_order": "none", "formation_energy_with_spin_orbit_eV_per_atom": -2.178, "band_gap_with_spin_orbit_eV": 4.09, "least_direct_gap_with_spin_orbit_eV": 4.23, "dimensions_of_bonding": 3, "is_polar": false, "nearest_neighbours_Å": {"P–O": 1.48, "Sb–O": 1.96, "Rb–O": 3.02}, "neighbours": {"Rb": "12 O (6 at 3.02 and 6 at 3.61 Å)", "Sb": "6 O at 1.96 Å [SbO₆ octahedron]", "P": "4 O (1 at 1.48 and 3 at 1.56 Å)", "O1": "1 P at 1.48 Å and 3 Rb at 3.02 Å", "O2": "1 P at 1.56 Å, 1 Sb at 1.96 Å (P–O–Sb 137°) and 1 Rb at 3.61 Å"}, "shortest_distances_of_other_pairs_Å": {"Rb–P": 3.85}, "lowest_mixture_of_other_formulas": [{"formula": "SbO(PO4)", "space_group": "C2/c", "share_of_atoms": 0.583, "formation_energy_eV_per_atom": -1.939, "structure_is_from": "the Materials Project"}, {"formula": "RbPO3", "space_group": "P2_1/c", "share_of_atoms": 0.417, "formation_energy_eV_per_atom": -2.446, "structure_is_from": "the Materials Project"}], "energy_above_that_mixture_meV_per_atom": -31}, "structure": {"cell": {"a": 4.818, "c": 8.828}, "sites": [["Rb", "1a", 0, 0, 0], ["Sb", "1b", 0, 0, 0.5], ["P", "2d", "1/3", "2/3", 0.3016], ["O", "2d", "1/3", "2/3", 0.1343], ["O", "6g", 0.0515, 0.3494, 0.3675]], "relaxed_in": "r²SCAN", "before_relaxation": {"source": "a calculated one, made by putting other elements into a structure from the Materials Project or the Crystallography Open Database and relaxing it with the learned potential PET-OMat", "space_group": "P-3", "cell": {"a": 4.883, "c": 9.166}, "sites": [["Rb", "1a", 0, 0, 0], ["Sb", "1b", 0, 0, 0.5], ["P", "2d", "1/3", "2/3", 0.3063], ["O", "2d", "1/3", "2/3", 0.1434], ["O", "6g", 0.0534, 0.3492, 0.3693]]}}, "notes_on_the_results": {"notes": ["Through its 6 O, Sb shares corners with 6 P. Through its 4 O, P shares corners with 3 Sb. That count leaves out Rb.", "The relaxed crystal is itself among the listed phases, one from OQMD.", "No moments survive from a start with parallel spins.", "The band gap is indirect, from A to Γ. The least direct gap lies at a point near k = (0, 0, 0.27). Here k is in the reciprocal axes of the conventional cell."]}, "run_times": {"relaxation_and_ground_state": ["The learned potential PET-MAD, first guess at the structure, which DFT may not use (12 atoms): 15 s on 4 vCPUs (Intel Xeon).", "r²SCAN single point, 3 runs (12 atoms): from 7 s (48 k-points) to 30 s (243 k-points) on 4 vCPUs (Intel Xeon), summing to 57 s.", "r²SCAN relaxation (12 atoms, 75 k-points, 6 steps): 14 s on 4 vCPUs (Intel Xeon).", "r²SCAN single point with band energies (12 atoms, 75 k-points, bands at 96 k-points): 5 s on 16 vCPUs (AMD EPYC).", "r²SCAN single point with band energies (12 atoms, 75 k-points, bands at 26 k-points): 20 s on 4 vCPUs (Intel Xeon).", "r²SCAN+SOC single point with band energies (12 atoms, 48 k-points, bands at 11 k-points): 6 s on 16 vCPUs (AMD EPYC).", "Together these used 10 vCPU-minutes."]}}